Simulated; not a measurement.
{"formula": "Ag7Hf6F31", "space_group": "R-3", "property": "elastic stiffness", "method": {"name": "r²SCAN, from the stresses under strains of about 1% with the atoms relaxed, at 0 K", "program": "dft", "known_error": "In our tests of r²SCAN on semiconductors and insulators without moments, the bulk modulus was typically 6% from the measured one (167 crystals), and the shear modulus 4%, mostly too high (57)."}, "notes": ["The constants are the independent ones, in Voigt's notation, with x along a and y in the plane of a and b.", "The first three moduli are a polycrystal's, as Hill's means of Reuss's and Voigt's bounds, and they give the sound speeds and the Debye temperature. The hydrostatic bulk modulus is a single crystal's, in the limit of zero pressure. The minimum conductivity is Cahill's estimate of what vibrations alone would carry in the same solid fully disordered, at high temperature, and isn't the crystal's.", "An elastically stable crystal can still have unstable vibrations.", "The values leave out spin–orbit coupling.", "The remaining notes are on the crystal's structure and ground state.", "r²SCAN puts Cu's and Ag's filled d levels too high, so such a compound's gap is typically 1 to 2 eV too narrow, and can close."], "values": {"bulk_modulus_GPa": 92.1, "shear_modulus_GPa": 28.9, "young_modulus_GPa": 78.6, "poisson_ratio": 0.36, "elastically_stable": true, "elastic_constants_GPa": {"C11": 148, "C12": 84.0, "C13": 65.1, "C33": 117, "C44": 24.5, "C14": -0.8, "C15": 1.7}, "density_g_per_cm3": 7.38, "hydrostatic_bulk_modulus_GPa": 90.8, "bulk_modulus_bounds_GPa": [90.8, 93.4], "shear_modulus_bounds_GPa": [28.5, 29.3], "universal_anisotropy_index": 0.17, "bulk_over_shear_modulus": 3.18, "young_moduli_along_x_y_z_GPa": [90.5, 90.5, 80.4], "linear_compressibilities_along_x_y_z_per_TPa": [2.79, 2.79, 5.44], "longitudinal_sound_speed_km_per_s": 4.21, "transverse_sound_speed_km_per_s": 1.98, "mean_sound_speed_km_per_s": 2.23, "debye_temperature_K": 287, "minimum_lattice_thermal_conductivity_W_per_m_K": 0.85}, "structure": {"cell": {"a": 13.888, "c": 9.76}, "sites": [["Ag", "3a", 0, 0, 0], ["Ag", "18f", 0.0299, 0.4462, 0.656], ["Hf", "18f", 0.0545, 0.8664, 0.3303], ["F", "3b", 0, 0, 0.5], ["F", "18f", 0.0229, 0.448, 0.9266], ["F", "18f", 0.0364, 0.9113, 0.7151], ["F", "18f", 0.0417, 0.4289, 0.4022], ["F", "18f", 0.0475, 0.2099, 0.4976], ["F", "18f", 0.0547, 0.876, 0.1197]], "relaxed_in": "r²SCAN", "starting_structure": "a calculated one from the Materials Cloud three-dimensional crystals database, as copied in the data set Massive Atomic Diversity"}, "ground_state": {"method": "r²SCAN", "program": "dft", "energy_above_hull_meV_per_atom": 0, "magnetic_order": "none"}, "run_times": {"this_property": ["r²SCAN relaxation in a fixed cell for the elastic constants, 5 runs (44 atoms, 54 k-points): from 20 s (1 step) to 96 s (5 steps) on 16 vCPUs (AMD EPYC), summing to 5.6 min."]}}